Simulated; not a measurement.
{"formula": "La2Ir3PtSn4", "space_group": "P-4m2", "property": "Bader charges", "method": {"name": "r²SCAN, with Bader's analysis of the density", "program": "our DFT code", "known_error": "In our tests on over 100 crystals, our DFT code's and VASP's mean charges of an element differed by 0.01 e in the median, and by about 0.3 e at most, in perchlorates, where our DFT code's match a calculation with all the electrons."}, "notes": ["Sites are numbered by element in the order of the structure's list, and are given only where an element's atoms differ by 0.05 e or more.", "A Bader charge is not an oxidation state: in a salt it's usually smaller, and in an alloy it also counts how the atoms share the space.", "Our own script averages the atoms' charges, and gives any maximum of the density on a bond between two like atoms of a non-metal or metalloid to those atoms.", "Electrons between the atoms, as in an electride, count as an atom's unless the density has a maximum there.", "The values leave out spin–orbit coupling."], "caution": "The crystal's structure or ground state is in some doubt; see the notes after the results.", "values": {"mean_charges_e": {"La": 1.65, "Ir": -1.41, "Pt": -1.02, "Sn": 0.48}, "charges_of_unlike_sites_e": {"Ir1": -1.02, "Ir2": -1.6}, "mean_basin_volumes_Å3": {"La": 22.2, "Ir": 25.6, "Pt": 24.0, "Sn": 19.1}}, "structure": {"cell": {"a": 4.509, "c": 10.89}, "sites": [["La", "2g", 0, 0.5, 0.254], ["Ir", "1a", 0, 0, 0], ["Ir", "2g", 0, 0.5, 0.6316], ["Pt", "1b", 0.5, 0.5, 0], ["Sn", "1c", 0.5, 0.5, 0.5], ["Sn", "1d", 0, 0, 0.5], ["Sn", "2g", 0, 0.5, 0.8687]], "relaxed_in": "r²SCAN", "starting_structure": "a calculated one from the Alexandria database"}, "ground_state": {"method": "r²SCAN", "program": "our DFT code", "energy_above_hull_meV_per_atom": 30, "magnetic_order": "antiferromagnetic", "kind_of_order_is_decided_in_this_method": false}, "notes_on_the_results": {"notes": ["The remaining notes are on the crystal's structure and ground state.", "The magnetic order is undecided, since the lowest states are too close to rank with confidence. DFT often gives a metal weak moments that the real one lacks, so this one's may not be real."]}, "run_times": {"this_property": ["Our DFT code, r²SCAN single point with Bader charges (20 atoms, 256 k-points, spin-polarised): 1.7 min on 16 vCPUs (AMD EPYC)."]}}